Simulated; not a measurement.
{"material": "amorphous Ge₁₇As₈Se₄₅Te₃₀", "family": "infrared chalcogenide glasses", "design": {"base": "Se", "second": "Ge", "second_percent": 17, "third": "As", "third_percent": 8, "fourth": "Te", "fourth_percent": 30}, "nominal_atomic_percent": {"As": 8.0, "Ge": 17.0, "Se": 45.0, "Te": 30.0}, "method": "One cell of this glass, which learned potentials quenched from the melt and DFT then relaxed. One cell's values scatter about the glass's. The melts were cooled under a load, which was chosen to bring six trial glasses near their measured densities. So fast a quench leaves more disorder than a real glass has, and the composition may really crystallise or unmix. VASP then calculated the cells in r²SCAN+rVV10 at one k-point, without spin. A cell counts as relaxed if no force is over 0.15 eV/Å. A learned potential proposes how the ions follow a strain or a field, and directions in which it slides are pinned. That can leave one cell's modulus a fifth too high. The moduli are Voigt's averages, an upper bound. Neighbours are counted within 0.4 Å of the sum of their covalent radii but not across four-membered rings, and their means are over the atoms. The mean bond length averages each kind of bond's median. The formation energy is from the elements' crystals and molecules, whose runs had their own cutoff and k-meshes, with no correction. The electrons' responses are plain r²SCAN's. The spectrum is of independent electrons on a finer mesh, with the empty bands raised by HSE06's shift. Tauc's line is fitted where α is 100,000 to 400,000 per cm. The index is at 1550 nm, from that spectrum alone. The index leaves out the defects' absorption, below the Tauc gap or under 0.25 eV in r²SCAN. A nearly gapless cell's index can be a fifth from the others'.", "check_against_measurements": {"summary": "Against measurements on chalcogenide films and glasses, this method's mean error, and its root-mean-square error in a change, were: density 3% low and 4% (32 cases, and 1 with no value); Young's modulus 14% low and 20% (32 cases); index 7% high and 11% (18 cases); dielectric constant κ 4% high and 24% (8 cases, and 2 with no value); Tauc gap 22% low and 29% (27 cases). Over amorphous materials of all sorts, they were 1% high and 2% for 50 bond lengths, and 1% high and 13% for 53 coordination numbers. Between like materials the Tauc gap did no better than predicting no change. There were too few cases to judge dielectric constant κ. No formation energy or thermal conductivity was compared.", "properties": {"density": {"bar": "met", "least_change_taken_as_resolved": "10%"}, "Young's modulus": {"bar": "missed, with an error in a change of 20%, against a bar of 13% and 44% for predicting no change", "least_change_taken_as_resolved": "22%"}, "refractive index": {"bar": "missed, with an error in a change of 11%, against a bar of 3.5% and 22% for predicting no change", "least_change_taken_as_resolved": "13%"}, "mean bond length": {"bar": "missed, with an error in a change of 2.7% among films, against a bar of 2% and 22% for predicting no change", "least_change_taken_as_resolved": "4%"}, "mean coordination number": {"bar": "missed, with an error in a change of 13% (15% among films), against a bar of 10% and 69% for predicting no change", "least_change_taken_as_resolved": "17%"}}, "failed": {"Tauc gap, between like materials": "an error in a change of 29%, against a bar of 9% and 24% for predicting no change"}}, "atoms_in_the_cell": {"As": 8, "Ge": 17, "Se": 45, "Te": 30}, "density_g_per_cm3": 4.743, "youngs_modulus_gpa": 17.479, "mean_coordination": 2.5, "mean_bond_length_angstrom": 2.509, "formation_energy_ev_per_atom": -0.06, "bulk_modulus_gpa": 14.226, "shear_modulus_gpa": 6.748, "failures": [], "structure_from_the_learned_potential": {"cubic_cell_side_angstrom": 14.756, "positions_angstrom": {"As": [[1.575, 9.742, 10.555], [9.389, 10.268, 8.454], [11.969, 10.094, 13.097], [0.356, 0.75, 9.941], [6.966, 7.074, 9.915], [11.653, 12.409, 12.273], [2.147, 4.658, 12.692], [1.761, 4.754, 1.682]], "Ge": [[7.988, 4.444, 3.619], [9.473, 7.656, 12.278], [3.013, 11.947, 2.438], [4.57, 9.355, 0.688], [5.887, 9.637, 8.237], [7.079, 2.771, 10.272], [5.072, 14.7, 9.526], [2.922, 1.456, 7.745], [9.848, 13.39, 13.624], [2.953, 8.5, 2.31], [6.11, 6.726, 2.637], [14.629, 8.765, 7.569], [8.037, 4.448, 12.895], [7.859, 2.919, 6.861], [12.503, 12.789, 0.883], [11.647, 10.562, 6.089], [1.795, 8.374, 13.646]], "Se": [[13.991, 10.103, 5.686], [0.812, 0.328, 7.624], [4.14, 8.439, 13.323], [11.104, 11.347, 3.896], [9.547, 9.808, 13.231], [2.749, 2.841, 2.739], [6.628, 4.622, 1.621], [7.495, 6.737, 13.224], [0.974, 8.045, 1.096], [12.565, 10.435, 0.613], [9.111, 3.851, 10.846], [2.976, 3.435, 6.511], [9.398, 7.398, 9.934], [0.907, 4.192, 9.518], [3.848, 6.625, 3.44], [7.672, 6.676, 4.412], [13.223, 13.701, 13.531], [1.186, 12.373, 1.029], [4.606, 11.687, 0.693], [3.435, 5.008, 14.706], [14.226, 10.137, 9.495], [6.184, 9.272, 10.574], [4.686, 14.671, 7.192], [3.812, 13.665, 3.85], [11.326, 6.218, 12.647], [0.834, 10.385, 12.746], [10.324, 13.684, 1.193], [6.704, 8.665, 1.393], [6.689, 2.836, 4.79], [10.276, 8.757, 6.754], [6.038, 3.546, 8.323], [7.344, 0.418, 10.128], [9.232, 3.622, 0.06], [0.775, 13.45, 11.177], [3.442, 1.599, 10.113], [10.764, 7.166, 1.84], [13.255, 6.831, 7.813], [2.595, 10.144, 3.93], [6.477, 7.436, 7.572], [3.729, 10.257, 7.482], [7.403, 11.324, 7.475], [0.863, 6.701, 12.249], [7.543, 12.626, 3.097], [4.619, 0.557, 0.644], [9.699, 0.739, 12.479]], "Te": [[0.483, 5.291, 7.126], [9.376, 4.95, 7.158], [14.171, 13.013, 2.871], [11.174, 2.325, 13.782], [14.601, 3.556, 0.174], [0.955, 2.631, 4.513], [9.82, 0.369, 4.66], [12.541, 0.297, 4.962], [12.542, 8.115, 3.45], [4.763, 12.501, 10.878], [4.229, 5.351, 11.151], [12.542, 6.955, 14.755], [14.112, 5.866, 3.868], [2.311, 7.796, 7.326], [11.981, 2.645, 8.762], [2.337, 12.17, 9.53], [8.927, 0.516, 7.251], [11.128, 12.234, 7.981], [13.345, 4.232, 10.542], [5.609, 3.272, 12.451], [12.556, 0.215, 9.887], [13.361, 2.021, 2.78], [7.379, 12.615, 13.417], [0.729, 0.905, 0.379], [10.506, 3.758, 3.13], [6.841, 0.546, 14.227], [2.872, 0.559, 13.445], [8.803, 10.44, 3.25], [5.705, 12.242, 4.857], [11.69, 4.832, 5.385]]}}, "structure_relaxed_by_dft": {"cubic_cell_side_angstrom": 14.777, "positions_angstrom": {"As": [[1.568, 9.764, 10.579], [9.248, 10.165, 8.443], [11.955, 10.126, 13.099], [0.338, 0.814, 10.003], [6.977, 7.038, 9.818], [11.615, 12.463, 12.351], [2.147, 4.654, 12.763], [1.862, 4.646, 1.743]], "Ge": [[8.196, 4.413, 3.557], [9.491, 7.677, 12.207], [2.963, 11.945, 2.423], [4.606, 9.374, 0.697], [5.84, 9.668, 8.187], [7.104, 2.799, 10.271], [5.079, 0.012, 9.498], [2.931, 1.599, 7.801], [9.897, 13.49, 13.774], [3.012, 8.473, 2.312], [6.259, 6.741, 2.611], [14.594, 8.787, 7.547], [8.064, 4.521, 12.927], [7.948, 2.889, 6.817], [12.54, 12.775, 0.917], [11.598, 10.596, 6.096], [1.775, 8.368, 13.666]], "Se": [[13.95, 10.152, 5.68], [0.841, 0.439, 7.689], [4.111, 8.542, 13.316], [11.07, 11.358, 3.869], [9.523, 9.857, 13.1], [2.812, 2.71, 2.789], [6.666, 4.622, 1.621], [7.439, 6.816, 13.074], [1.019, 7.95, 1.106], [12.469, 10.41, 0.621], [9.16, 3.778, 10.94], [2.949, 3.615, 6.61], [9.441, 7.309, 9.874], [0.591, 4.16, 9.542], [4.006, 6.668, 3.479], [7.918, 6.729, 4.281], [13.259, 13.692, 13.584], [1.154, 12.328, 0.975], [4.685, 11.714, 0.8], [3.486, 5.029, 14.728], [14.261, 10.186, 9.484], [6.193, 9.23, 10.513], [4.669, 0.055, 7.172], [3.663, 13.651, 3.914], [11.308, 6.241, 12.693], [0.763, 10.365, 12.758], [10.432, 13.826, 1.299], [6.766, 8.655, 1.296], [6.733, 2.948, 4.787], [10.202, 8.778, 6.663], [6.13, 3.589, 8.295], [7.324, 0.436, 10.201], [9.247, 3.76, 0.109], [0.845, 13.516, 11.271], [3.46, 1.637, 10.165], [10.615, 7.149, 1.968], [13.192, 6.885, 7.838], [2.519, 10.123, 3.9], [6.538, 7.51, 7.469], [3.68, 10.318, 7.47], [7.352, 11.369, 7.432], [0.871, 6.707, 12.236], [7.451, 12.807, 3.266], [4.741, 0.606, 0.736], [9.796, 0.804, 12.59]], "Te": [[0.421, 5.345, 7.171], [9.594, 4.828, 7.132], [14.211, 12.973, 2.901], [11.209, 2.459, 13.873], [14.763, 3.456, 0.176], [0.987, 2.705, 4.56], [9.906, 14.656, 4.773], [12.643, 0.191, 5.001], [12.427, 8.24, 3.433], [4.839, 12.56, 10.819], [4.192, 5.372, 11.181], [12.403, 6.911, 0.12], [14.176, 6.104, 3.803], [2.235, 7.782, 7.302], [11.665, 2.483, 8.628], [2.336, 12.217, 9.606], [8.911, 0.447, 7.246], [11.088, 12.05, 8.18], [12.961, 4.225, 10.321], [5.639, 3.345, 12.439], [12.611, 0.147, 9.865], [13.433, 1.899, 2.818], [7.416, 12.791, 13.495], [0.896, 0.805, 0.361], [10.735, 3.443, 3.127], [6.967, 0.693, 14.337], [3.07, 0.375, 13.519], [8.742, 10.598, 3.209], [5.551, 12.238, 4.924], [11.896, 4.834, 5.21]]}}, "run_times": ["melt and quench on a learned NEP in LAMMPS, and an anneal on PET-MAD-S 1.6, 6 runs (100 atoms): 1,258 to 1,373 s each on 4 vCPUs (AMD EPYC).", "r²SCAN+rVV10 relaxation in VASP, 6 runs (100 atoms): 435 to 1,335 s each on 16 vCPUs (AMD EPYC).", "r²SCAN response to a field in VASP, 4 runs (100 atoms): 1,829 to 3,331 s each on 16 vCPUs (AMD EPYC, Intel Xeon).", "r²SCAN+rVV10 force constants in VASP, 4 runs (100 atoms): 662 to 3,562 s each on 16 vCPUs (AMD EPYC, Intel Xeon).", "r²SCAN+rVV10 elastic constants in VASP, 6 runs (100 atoms): 1,247 to 1,731 s each on 16 vCPUs (AMD EPYC).", "HSE06 levels in VASP, 4 runs (100 atoms): 233 to 570 s each on 16 vCPUs (AMD EPYC).", "r²SCAN optical spectrum in VASP, 4 runs (100 atoms): 514 to 1,939 s each on 16 vCPUs (AMD EPYC, Intel Xeon)."]}